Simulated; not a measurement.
{"formula": "YBiIrO6", "space_group": "P-31c", "property": "phonon spectrum", "method": {"name": "harmonic phonons by finite displacements in r²SCAN", "program": "Our DFT code for the forces and phonopy 4.13 for the dynamical matrices, with our own scripts for the force constants, their interpolation and the sums", "known_error": "In our tests of r²SCAN, 11 of 136 crystals with a measured structure had an imaginary mode, and in 7 crystals whose lowest mode was at 20i to 73i cm⁻¹, VASP's lay within 9 cm⁻¹ of it. Those tests had phonopy's usual interpolation, and not this one, which hasn't been tested against measurement. It's least sure for the softest sound waves, which it can make too stiff or too soft, above all in layers, chains or molecules."}, "notes": ["The force constants are from frozen waves at 4 distinct wavevectors, on a superlattice that is at least 11 Å across.", "The zone's boundary is listed only where a wave doubles the cell.", "A negative frequency is an imaginary one.", "The vibrations are calculated without spin–orbit coupling, which can shift them with such heavy atoms.", "The remaining notes are on the crystal's structure and ground state.", "The ground state's two gaps alone don't show whether spin–orbit coupling has inverted the bands.", "With spin–orbit coupling a gap in r²SCAN is usually too narrow, unless the bands are inverted, so it needn't be nearer the real one than the gap without.", "The magnetic orders were compared without spin–orbit coupling, which is strong on Ir, and can change which is lowest.", "r²SCAN can choose the wrong magnetic order, or give one to a crystal that really has none."], "caution": "Some of these results are doubtful; see the notes after them.", "structure": {"cell": {"a": 5.529, "c": 9.447}, "sites": [["Y", "2c", "1/3", "2/3", 0.25], ["Bi", "2b", 0, 0, 0], ["Ir", "2d", "2/3", "1/3", 0.25], ["O", "12i", 0.0413, 0.3787, 0.6346]], "relaxed_in": "r²SCAN", "starting_structure": "a calculated one from the Alexandria database"}, "values": {"has_imaginary_modes": true, "most_imaginary_frequency_cm-1": -53, "most_imaginary_at": "M", "highest_frequency_cm-1": 662, "optical_frequencies_at_gamma_cm-1": [-33, 57, 57, 74, 82, 88, 88, 92, 92, 100, 115, 153, 153, 180, 191, 191, 217, 217, 243, 243, 276, 293, 293, 294, 310, 310, 353, 370, 370, 392, 416, 426, 426, 438, 438, 448, 448, 464, 471, 471, 494, 494, 511, 528, 551, 551, 560, 560, 625, 633, 659], "frequencies_at_zone_boundary_cm-1": {"M": [-53, 21, 48, 57, 61, 70, 78, 85, 86, 90, 99, 99, 120, 129, 160, 178, 185, 192, 198, 205, 216, 222, 227, 243, 286, 294, 298, 309, 329, 337, 383, 387, 408, 421, 430, 436, 439, 440, 442, 455, 474, 477, 494, 501, 506, 531, 535, 551, 566, 570, 602, 628, 636, 651], "L": [28, 28, 57, 57, 64, 64, 73, 73, 87, 87, 100, 100, 128, 128, 160, 160, 191, 191, 213, 213, 224, 224, 239, 239, 288, 288, 301, 301, 331, 331, 400, 400, 406, 406, 419, 419, 442, 442, 448, 448, 484, 484, 500, 500, 508, 508, 540, 540, 569, 569, 619, 619, 642, 642], "A": [45, 45, 45, 45, 59, 59, 69, 69, 89, 89, 89, 89, 123, 123, 174, 174, 174, 174, 222, 222, 228, 228, 228, 228, 302, 302, 302, 302, 337, 337, 394, 394, 394, 394, 419, 419, 443, 443, 443, 443, 487, 487, 487, 487, 513, 513, 556, 556, 556, 556, 584, 584, 654, 654]}, "dispersion_cm-1": {"(ζ, 0, 0)": {"ζ = 0": [-33, 0, 0, 0, 57, 57, 74, 82, 88, 88, 92, 92, 100, 115, 153, 153, 180, 191, 191, 217, 217, 243, 243, 276, 293, 293, 294, 310, 310, 353, 370, 370, 392, 416, 426, 426, 438, 438, 448, 448, 464, 471, 471, 494, 494, 511, 528, 551, 551, 560, 560, 625, 633, 659], "ζ = 1/4*": [29, 36, 47, 64, 65, 67, 78, 79, 80, 90, 96, 104, 112, 114, 162, 168, 168, 190, 207, 217, 224, 234, 236, 254, 290, 293, 302, 302, 321, 342, 384, 404, 409, 412, 413, 425, 437, 444, 448, 452, 477, 478, 487, 499, 510, 517, 542, 542, 548, 549, 569, 614, 645, 661], "ζ = 1/2": [-53, 21, 48, 57, 61, 70, 78, 85, 86, 90, 99, 99, 120, 129, 160, 178, 185, 192, 198, 205, 216, 222, 227, 243, 286, 294, 298, 309, 329, 337, 383, 387, 408, 421, 430, 436, 439, 440, 442, 455, 474, 477, 494, 501, 506, 531, 535, 551, 566, 570, 602, 628, 636, 651]}, "(ζ, ζ, 0)": {"ζ = 0": [-33, 0, 0, 0, 57, 57, 74, 82, 88, 88, 92, 92, 100, 115, 153, 153, 180, 191, 191, 217, 217, 243, 243, 276, 293, 293, 294, 310, 310, 353, 370, 370, 392, 416, 426, 426, 438, 438, 448, 448, 464, 471, 471, 494, 494, 511, 528, 551, 551, 560, 560, 625, 633, 659], "ζ = 1/3*": [33, 33, 56, 68, 69, 69, 79, 79, 83, 90, 103, 103, 132, 132, 167, 178, 182, 182, 196, 216, 216, 227, 234, 234, 293, 293, 304, 304, 329, 331, 396, 396, 399, 425, 425, 429, 443, 444, 447, 447, 483, 489, 489, 505, 516, 516, 528, 528, 582, 582, 600, 617, 643, 643], "ζ = 1/2": [-53, 21, 48, 57, 61, 70, 78, 85, 86, 90, 99, 99, 120, 129, 160, 178, 185, 192, 198, 205, 216, 222, 227, 243, 286, 294, 298, 309, 329, 337, 383, 387, 408, 421, 430, 436, 439, 440, 442, 455, 474, 477, 494, 501, 506, 531, 535, 551, 566, 570, 602, 628, 636, 651]}, "(0, 0, ζ)": {"ζ = 0": [-33, 0, 0, 0, 57, 57, 74, 82, 88, 88, 92, 92, 100, 115, 153, 153, 180, 191, 191, 217, 217, 243, 243, 276, 293, 293, 294, 310, 310, 353, 370, 370, 392, 416, 426, 426, 438, 438, 448, 448, 464, 471, 471, 494, 494, 511, 528, 551, 551, 560, 560, 625, 633, 659], "ζ = 1/4*": [25, 25, 30, 38, 55, 55, 73, 86, 86, 88, 92, 92, 108, 122, 160, 160, 187, 187, 196, 220, 220, 238, 238, 251, 296, 296, 307, 307, 316, 349, 377, 377, 412, 415, 415, 417, 440, 440, 447, 447, 478, 478, 487, 492, 492, 514, 536, 553, 553, 559, 559, 619, 641, 659], "ζ = 1/2": [45, 45, 45, 45, 59, 59, 69, 69, 89, 89, 89, 89, 123, 123, 174, 174, 174, 174, 222, 222, 228, 228, 228, 228, 302, 302, 302, 302, 337, 337, 394, 394, 394, 394, 419, 419, 443, 443, 443, 443, 487, 487, 487, 487, 513, 513, 556, 556, 556, 556, 584, 584, 654, 654]}}, "density_of_states": {"bin_width_cm-1": 40, "percent_of_modes": [2, 11, 10, 3, 7, 9, 2, 8, 3, 3, 9, 7, 9, 6, 4, 3, 3], "percent_imaginary": 0.6}, "mean_frequency_cm-1": null, "zero_point_energy_meV_per_atom": null, "vibrational_entropy_J_per_K_mol_atoms": null, "isochoric_heat_capacity_J_per_K_mol_atoms": null}, "ground_state": {"method": "r²SCAN", "program": "our DFT code", "energy_above_hull_meV_per_atom": 85, "magnetic_order": "antiferromagnetic"}, "notes_on_the_results": {"notes": ["For the interpolation, each force constant is shared among its pair's periodic images, with weights that fall as the seventh power of their distance, and the shares are then adjusted to meet Born and Huang's conditions of rotational invariance and zero stress. That leaves the modes at the superlattice's own wavevectors as they were calculated.", "No Born charges could be had, so the LO–TO splitting is left out near Γ, and the top of each band of modes may be too low. So may the highest frequency, and any gap between the bands may be too wide or not be real.", "There are imaginary modes at 2 of the 4 wavevectors that were calculated. The lowest calculated mode is 53i cm⁻¹ at M. It has 40% of its kinetic energy on Bi, 39% on Y and 21% on O. Y moves furthest. So the crystal would distort at 0 K, unless zero-point motion prevents it. Heat can make such a structure stable, which harmonic phonons can't show.", "The sums over the modes don't count as values, since they need every mode to be real. With every imaginary mode, which is 0.6% of all, taken as a real one of the same size, the sums over the zone give a mean frequency of 313 cm⁻¹, a zero-point energy of 58.2 meV per atom, and at 298 K an entropy of 24.1 and a heat capacity of 20.0 J/(K·mol of atoms). The lowest gap in the spectrum runs from 137 to 145 cm⁻¹.", "The forces are those of its calculated antiferromagnetic order at 0 K.", "The dispersion's lines are in the reciprocal axes of the conventional cell, and run from Γ up to the wave that doubles the primitive cell. A point with * is interpolated, which is least sure for the lowest branches, and can make a real mode imaginary, or an imaginary one real. Without the LO–TO splitting, its longitudinal modes may be too low at ζ = 0, and any interpolated point is less sure.", "The remaining notes are on the crystal's structure and ground state.", "Without a U, the gap in r²SCAN of a compound with moments on an open d shell can be several times too narrow."]}, "run_times": {"this_property": ["Our DFT code, r²SCAN single point, 48 runs (spin-polarised): from 41 s (18 atoms, 384 k-points) to 4.9 min (36 atoms, 192 k-points) on 16 vCPUs, summing to 2.1 h.", "Our DFT code, PBEsol+U single point, 12 runs (18 atoms, spin-polarised): from 9 s (32 k-points, light settings) to 34 s (48 k-points) on 4 vCPUs (AMD EPYC), summing to 4.0 min.", "Our DFT code, PBEsol+U single point (18 atoms, 486 k-points, spin-polarised): 22 s on 16 vCPUs (AMD EPYC).", "Our DFT code, PBEsol+U search for the lowest filling of the orbitals, 2 runs (18 atoms, 12 k-points, spin-polarised, light settings): 7 to 11 s each on 4 vCPUs (AMD EPYC).", "Our DFT code, PBEsol+U relaxation, 2 runs (18 atoms, spin-polarised): 14 s (75 k-points, 6 steps) and 14 s (196 k-points, 2 steps) on 16 vCPUs (AMD EPYC).", "Our DFT code, PBEsol+U single point with band energies, 3 runs (18 atoms, 486 k-points, spin-polarised): from 25 s (bands at 15 k-points) to 66 s (bands at 409 k-points) on 16 vCPUs (AMD EPYC), summing to 2.3 min.", "phonopy, phonon spectrum and thermal properties from given force constants (18 atoms): 2 s on 4 vCPUs (AMD EPYC).", "phonopy, phonon spectrum and thermal properties from given force constants (18 atoms): 3 s on 1 vCPU (Intel Xeon).", "phonopy, phonon density of states from given force constants (18 atoms): 1 s on 1 vCPU (Intel Xeon).", "phonopy, phonon dispersion from given force constants (18 atoms): 1 s on 1 vCPU (Intel Xeon).", "Together these used 34 vCPU-hours."]}}